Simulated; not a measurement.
{"material": "amorphous Si₅₉N₄₁ at 2.867 g/cm³", "family": "covalent amorphous films", "design": {"base": "Si", "second": "N", "second_percent": 41, "third": null, "third_percent": 0, "fourth": null, "fourth_percent": 0, "packing": 104}, "nominal_atomic_percent": {"N": 41.0, "Si": 59.0}, "method": "One cell of this glass, which learned potentials quenched from the melt and DFT then relaxed. One cell's values scatter about the glass's. Springs hindered gas molecules from forming while it was hot, and where there is Si they also hinder any O from bonding to C or H. The density is an input. So fast a quench leaves far more dangling bonds than a real film has, and the composition may really crystallise or unmix. VASP then calculated the cells in r²SCAN+rVV10 at one k-point, without spin. A cell counts as relaxed if no force is over 0.15 eV/Å. A learned potential proposes how the ions follow a strain or a field, and directions in which it slides are pinned. That can leave one cell's modulus a fifth too high. The moduli are Voigt's averages, an upper bound. Neighbours are counted within 0.4 Å of the sum of their covalent radii but not across four-membered rings, and their means are over the atoms other than hydrogen. The mean bond length averages each kind of bond's median, and leaves out bonds to hydrogen. The formation energy is from the elements' crystals and molecules, whose runs had their own cutoff and k-meshes, with no correction. The electrons' responses are plain r²SCAN's. The spectrum is of independent electrons on a finer mesh, with the empty bands raised by HSE06's shift. The index is at 633 nm, from ε∞ in a finite field, with that spectrum's dispersion. A defect's absorption can pull a cell's index below √ε∞.", "check_against_measurements": {"summary": "Against measurements on deposited films, at their measured densities, this method's mean error, and its root-mean-square error in a change, were: Young's modulus 15% high and 31% (9 cases, and 4 with no value); index 31% high and 76% (10 cases, and 7 with no value); dielectric constant κ 4% low and 23% (13 cases, and 1 with no value). Over amorphous materials of all sorts, they were 1% high and 2% for 50 bond lengths, and 1% high and 13% for 53 coordination numbers. The index did no better than predicting no change. No formation energy or thermal conductivity was compared.", "properties": {"Young's modulus": {"bar": "missed, with an error in a change of 31%, against a bar of 22% and 143% for predicting no change", "least_change_taken_as_resolved": "37%"}, "dielectric constant κ": {"bar": "missed, with an error in a change of 23%, against a bar of 15% and 40% for predicting no change", "least_change_taken_as_resolved": "27%"}, "mean bond length": {"bar": "missed, with an error in a change of 2.7% among films, against a bar of 2% and 22% for predicting no change", "least_change_taken_as_resolved": "4%"}, "mean coordination number": {"bar": "missed, with an error in a change of 13% (15% among films), against a bar of 10% and 69% for predicting no change", "least_change_taken_as_resolved": "17%"}}, "failed": {"refractive index": "an error in a change of 76%, against a bar of 3.5% and 18% for predicting no change"}}, "atoms_in_the_cell": {"N": 40, "Si": 58}, "density_g_per_cm3": 2.867, "youngs_modulus_gpa": 193.935, "mean_coordination": 3.592, "mean_bond_length_angstrom": 1.936, "formation_energy_ev_per_atom": -0.615, "pressure_gpa": 1.684, "bulk_modulus_gpa": 136.069, "shear_modulus_gpa": 76.809, "failures": [], "structure_from_the_learned_potential": {"cubic_cell_side_angstrom": 10.824, "positions_angstrom": {"N": [[2.002, 7.677, 5.959], [5.439, 4.887, 8.618], [5.807, 3.841, 4.073], [6.25, 7.894, 4.522], [3.774, 1.013, 4.259], [7.895, 5.904, 3.823], [5.976, 10.357, 3.259], [1.545, 1.067, 2.477], [3.013, 3.743, 8.839], [2.617, 3.452, 3.993], [4.08, 1.664, 8.36], [8.505, 9.606, 4.541], [3.5, 10.202, 1.871], [8.331, 5.154, 7.977], [4.616, 7.499, 2.225], [8.429, 7.382, 6.114], [10.232, 5.183, 9.988], [3.795, 8.972, 4.359], [5.544, 9.191, 0.36], [1.176, 1.57, 8.841], [10.639, 6.409, 7.288], [4.069, 6.159, 4.761], [2.915, 1.681, 0.122], [10.605, 9.111, 6.518], [6.394, 2.939, 7.474], [10.002, 5.449, 2.068], [7.735, 8.519, 2.153], [10.08, 1.076, 6.942], [6.35, 5.537, 6.142], [3.518, 9.68, 8.904], [10.324, 7.579, 4.023], [4.174, 3.693, 6.265], [1.142, 8.02, 8.852], [10.633, 3.68, 7.51], [10.08, 4.89, 4.925], [2.805, 8.079, 0.244], [1.818, 2.009, 6.196], [8.633, 7.88, 8.776], [1.799, 4.937, 6.101], [1.341, 10.299, 10.713]], "Si": [[8.973, 1.648, 5.715], [9.616, 6.037, 3.684], [5.706, 2.112, 4.303], [4.268, 10.339, 3.439], [2.589, 3.465, 5.706], [8.817, 0.659, 1.823], [2.372, 0.476, 5.458], [7.063, 4.59, 1.109], [6.213, 10.218, 7.326], [2.343, 6.214, 5.063], [2.905, 2.056, 3.085], [8.192, 0.094, 10.224], [4.088, 8.746, 1.154], [10.077, 10.35, 7.699], [5.963, 0.03, 0.004], [0.126, 4.962, 6.409], [0.777, 7.837, 7.17], [3.15, 9.015, 5.962], [9.498, 4.132, 8.782], [10.753, 3.803, 2.262], [3.878, 2.78, 1.08], [2.283, 0.365, 1.056], [4.611, 3.356, 7.976], [3.172, 5.036, 1.112], [9.516, 8.46, 5.311], [5.273, 6.199, 1.03], [2.698, 5.239, 9.579], [4.496, 8.563, 7.855], [2.707, 2.142, 9.297], [0.533, 2.116, 7.369], [8.273, 2.445, 9.993], [6.145, 2.579, 0.454], [6.768, 4.63, 7.565], [9.386, 0.21, 4.013], [5.044, 4.809, 5.3], [7.383, 4.297, 3.376], [0.218, 0.483, 9.805], [6.545, 1.014, 2.374], [2.174, 9.053, 9.791], [8.667, 7.723, 10.492], [4.683, 7.546, 3.931], [9.232, 9.147, 1.434], [0.741, 6.41, 9.779], [10.104, 2.13, 0.632], [8.952, 6.704, 7.585], [7.107, 9.103, 3.646], [8.111, 9.527, 8.389], [0.351, 8.476, 2.711], [0.875, 10.699, 3.667], [4.72, 6.337, 9.277], [4.691, 0.183, 8.896], [7.209, 6.655, 5.199], [9.461, 3.374, 4.25], [1.584, 7.081, 1.072], [9.172, 5.62, 0.525], [1.917, 4.796, 3.088], [6.717, 1.619, 6.394], [6.752, 8.042, 0.782]]}}, "structure_relaxed_by_dft": {"cubic_cell_side_angstrom": 10.824, "positions_angstrom": {"N": [[1.996, 7.661, 5.924], [5.415, 4.878, 8.626], [5.775, 3.842, 4.067], [6.251, 7.89, 4.48], [3.825, 1.05, 4.25], [7.874, 5.873, 3.837], [6.004, 10.368, 3.197], [1.559, 1.037, 2.502], [2.977, 3.733, 8.827], [2.576, 3.441, 4.0], [4.062, 1.662, 8.355], [8.519, 9.62, 4.526], [3.523, 10.233, 1.842], [8.315, 5.178, 7.971], [4.577, 7.512, 2.194], [8.417, 7.395, 6.106], [10.212, 5.236, 9.992], [3.818, 8.998, 4.345], [5.611, 9.247, 0.377], [1.14, 1.552, 8.849], [10.63, 6.41, 7.286], [4.055, 6.164, 4.729], [2.874, 1.689, 0.118], [10.627, 9.106, 6.503], [6.375, 2.949, 7.513], [9.987, 5.459, 2.091], [7.784, 8.502, 2.158], [10.071, 1.086, 6.946], [6.325, 5.546, 6.148], [3.514, 9.677, 8.888], [10.328, 7.561, 4.055], [4.168, 3.682, 6.254], [1.152, 7.996, 8.842], [10.612, 3.686, 7.539], [10.05, 4.883, 4.95], [2.828, 8.098, 0.223], [1.816, 2.012, 6.221], [8.641, 7.909, 8.77], [1.787, 4.941, 6.101], [1.318, 10.288, 10.708]], "Si": [[8.939, 1.655, 5.742], [9.594, 6.036, 3.709], [5.66, 2.125, 4.43], [4.298, 10.355, 3.404], [2.573, 3.468, 5.714], [8.899, 0.6, 1.845], [2.399, 0.497, 5.484], [7.057, 4.54, 1.048], [6.196, 10.121, 7.198], [2.33, 6.199, 5.034], [2.891, 2.066, 3.073], [8.317, 0.14, 10.151], [4.122, 8.782, 1.122], [10.08, 10.337, 7.659], [6.046, 0.012, 10.631], [0.112, 4.957, 6.417], [0.78, 7.822, 7.156], [3.156, 8.994, 5.935], [9.469, 4.165, 8.797], [10.711, 3.795, 2.294], [3.854, 2.775, 1.071], [2.265, 0.359, 1.048], [4.589, 3.353, 7.976], [3.212, 5.034, 1.141], [9.511, 8.472, 5.312], [5.313, 6.23, 0.972], [2.681, 5.197, 9.63], [4.457, 8.532, 7.825], [2.677, 2.126, 9.287], [0.516, 2.126, 7.385], [8.259, 2.507, 10.044], [6.115, 2.379, 0.618], [6.745, 4.644, 7.577], [9.419, 0.234, 4.04], [5.027, 4.823, 5.294], [7.351, 4.28, 3.341], [0.163, 0.457, 9.808], [6.684, 1.105, 2.576], [2.17, 9.061, 9.776], [8.695, 7.78, 10.488], [4.677, 7.556, 3.891], [9.309, 9.108, 1.483], [0.75, 6.408, 9.778], [10.098, 2.141, 0.663], [8.945, 6.726, 7.579], [7.126, 9.106, 3.623], [8.089, 9.546, 8.326], [0.389, 8.463, 2.779], [0.899, 10.695, 3.708], [4.706, 6.307, 9.317], [4.698, 0.156, 8.781], [7.19, 6.658, 5.198], [9.433, 3.367, 4.277], [1.617, 7.123, 1.072], [9.172, 5.657, 0.551], [1.888, 4.771, 3.072], [6.696, 1.611, 6.467], [6.791, 8.026, 0.795]]}}, "run_times": ["melt and quenches on learned NEPs in LAMMPS, and an anneal on PET-MAD-S 1.6, 6 runs (98 to 102 atoms): 4,929 to 5,616 s each on 4 vCPUs (AMD EPYC).", "r²SCAN+rVV10 relaxation in VASP, 6 runs (98 to 102 atoms): 346 to 936 s each on 16 vCPUs (AMD EPYC).", "r²SCAN response to a field in VASP, 4 runs (98 to 102 atoms): 1,122 to 3,395 s each on 16 vCPUs (AMD EPYC, Intel Xeon).", "r²SCAN+rVV10 force constants in VASP, 3 runs (98 to 102 atoms): 453 to 677 s each on 16 vCPUs (AMD EPYC, Intel Xeon).", "r²SCAN+rVV10 elastic constants in VASP, 6 runs (98 to 102 atoms): 634 to 1,104 s each on 16 vCPUs (AMD EPYC, Intel Xeon).", "HSE06 levels in VASP, 4 runs (98 to 102 atoms): 80 to 117 s each on 16 vCPUs (AMD EPYC).", "r²SCAN optical spectrum in VASP, 4 runs (98 to 102 atoms): 339 to 485 s each on 16 vCPUs (AMD EPYC).", "a step, with no result: 6,990 s on 16 vCPUs (AMD EPYC)."]}